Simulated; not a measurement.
{"material": "amorphous SiO₂/largely crystalline HfO₂ with an oxide layer of 75% Nb and 25% Mg", "family": "dipole layers between amorphous silica and largely crystalline hafnia", "design": {"dopant": "Mg", "codopant": "Nb", "share": 75}, "added_cations_1e14_per_cm2": {"Mg": 1.81, "Nb": 5.44}, "method": "Learned potentials made this structure. NEP89 quenched the two films, and PET-MAD relaxed them, and then, with every mass set to 25 u, melted the middle of the stack at 5000 K, held it at 3200 K for 4.5 ps, cooled it to 1400 K in 9 ps and then to 100 K, and relaxed it. r²SCAN at 500 eV (PAW, Γ point, dipole correction) then relaxed it for up to 12 steps, towards 0.12 eV/Å. Atoms tagged 0 stayed where the potentials put them, and those tagged 2 moved as one body. The undoped stacks' and crystalline oxides' values were calculated beforehand in the DFT code, with the same PAW files. A threshold shift is the vacuum step of a blank, which is the same stack with a layer of HfO₂, less this stack's.", "check_against_measurements": "This method missed its check: for six elements, differences between mean shifts were 0.32 V off, where 0.25 was allowed and predicting no change gives 0.44. That supports a large change's direction, and not its size. The other quantities are unchecked. No measured shift was compared for Nb.", "limits": "There is no silicon channel, gate metal or fixed charge, and the layer was put at the interface by hand. The potentials have no explicit long-range electrostatics. PET-MAD's energies favour large dipoles more than r²SCAN's do, so it probably exaggerates differences between layers. The slab's free faces can set its gap. The melt's height is fixed by an assumed volume for each oxide, which the added thickness mostly repeats.", "note": "This is one small glass. Its step scatters from glass to glass by 0.6 to 1.2 V, depending on the layer, so only the mean of many is a prediction. A state's shares are as the DFT code divides it among the atoms, and another division would give other shares.", "zero_of_the_shifts": "The blank only adds HfO₂ to HfO₂, which should shift nothing, yet its vacuum step lies 0.26 ± 0.05 V from that of the stack with no layer, for an unknown cause. So the zero of these shifts is unsure by about that much, and those from the blank were mostly more negative than the measured ones. This layer's mean shift is negative from the blank and positive from the stack with no layer, so the calculation doesn't show which way it moves a threshold.", "threshold_shift_of_all_cells_V": {"mean": -0.23, "standard_error": 0.07, "cells": 128, "mean_from_the_stack_with_no_layer": 0.035}, "r2SCAN": {"vacuum_step_hafnia_less_silica_eV": -1.22, "slab_gap_eV": 3.295, "highest_filled_state_shares": {"Si": 0.0, "O": 0.96, "Hf": 0.04, "Mg": 0.0, "Nb": 0.0}, "lowest_empty_state_shares": {"Si": 0.01, "O": 0.29, "Hf": 0.01, "Mg": 0.0, "Nb": 0.69}, "threshold_shift_V": -0.693, "largest_force_left_eV_per_angstrom": 0.089, "dopants": {"Mg": {"effective_coordination_number": 4.48, "oxygen_bond_angstrom": 2.01, "share_of_its_oxygens_on_Si": 0.0, "share_of_its_oxygens_on_Hf": 0.67}, "Nb": {"effective_coordination_number": 4.69, "oxygen_bond_angstrom": 1.926, "share_of_its_oxygens_on_Si": 0.31, "share_of_its_oxygens_on_Hf": 0.46}}, "Si_O_Si_bridges": 42, "oxygens_on_one_Si": 12, "O_O_bonds": 0}, "structure_from_the_learned_potentials": {"cell_angstrom": [10.5, 10.5, 29.0], "elements": "Si Si O O O O Si Si O Si Si Si O O Si O O O O O Si Si Si O Si Si O O Si Si O Si O O O O O Si Si O O O O O O O O O O O Si O Si O O O Si O O O Si O O O O O O O O Si Si O O O O O O O O Hf Hf O Hf Hf O O Hf O O Hf Hf O O O Hf O O O O O O O Hf O O Hf Hf Hf Hf O O Hf Hf O O O Hf Hf O O O O O O Hf O O Hf Hf O O O O Hf O O Hf O O O Hf O Hf O O O O O O O O O Mg O Nb Nb Nb O Nb Nb O O O Nb O Mg O O O", "tags": "0101000101110111110101010110000011101111000110111011010110100001100110101222221122222221122112121212111111122221122122211121221212122111112211111111111111111111111111111", "positions_angstrom": [[0.085, 1.847, 6.118], [1.132, 8.252, 9.167], [5.733, 1.923, 8.781], [1.425, 4.901, 10.875], [9.48, 2.924, 5.487], [9.494, 8.159, 6.058], [8.336, 3.964, 6.114], [8.716, 8.349, 12.178], [6.788, 7.422, 5.828], [0.413, 2.21, 12.352], [6.703, 2.018, 10.095], [0.931, 9.785, 11.902], [6.843, 3.628, 5.539], [3.833, 4.373, 11.838], [4.767, 7.432, 11.118], [9.949, 3.442, 11.842], [5.675, 6.059, 11.277], [7.804, 9.599, 12.574], [8.656, 5.58, 6.009], [5.725, 0.396, 13.32], [0.212, 9.227, 6.409], [10.304, 4.536, 10.684], [4.4, 2.756, 8.386], [8.861, 4.09, 14.418], [8.275, 7.118, 6.49], [8.906, 6.976, 9.56], [1.442, 9.176, 10.466], [4.267, 8.167, 5.047], [3.259, 9.254, 5.797], [3.869, 7.798, 8.165], [1.657, 8.867, 5.686], [5.261, 3.991, 5.8], [6.286, 2.087, 16.405], [9.036, 5.574, 10.474], [8.359, 7.074, 13.143], [4.216, 2.88, 5.175], [3.265, 7.153, 11.752], [1.547, 0.93, 16.979], [5.472, 4.524, 11.845], [3.404, 3.262, 9.599], [1.594, 2.156, 5.569], [10.28, 0.24, 5.922], [2.362, 7.375, 8.593], [4.708, 7.835, 9.542], [10.283, 8.715, 12.391], [8.092, 7.309, 8.11], [8.276, 1.998, 9.607], [0.175, 0.728, 11.719], [6.247, 3.369, 10.945], [3.715, 9.208, 7.367], [9.24, 2.523, 14.832], [8.319, 8.038, 10.625], [5.203, 6.975, 5.726], [5.446, 8.742, 11.799], [8.313, 3.641, 7.694], [6.458, 0.625, 10.867], [6.329, 10.077, 12.091], [0.012, 2.103, 7.72], [10.492, 7.146, 9.382], [4.516, 6.73, 7.166], [3.172, 1.799, 5.846], [5.078, 5.465, 5.1], [3.427, 1.845, 7.457], [0.469, 6.045, 13.541], [10.34, 3.718, 9.334], [3.462, 0.288, 5.29], [4.916, 3.97, 7.412], [6.771, 9.625, 15.853], [1.932, 2.569, 11.844], [9.313, 2.744, 8.588], [2.63, 3.748, 10.96], [0.502, 9.185, 8.028], [1.896, 2.366, 16.427], [4.367, 4.26, 22.14], [1.891, 2.505, 23.898], [4.7, 6.01, 23.952], [9.95, 2.503, 23.953], [1.891, 6.008, 23.899], [8.57, 4.434, 18.313], [9.455, 9.528, 18.687], [3.257, 9.507, 22.425], [7.14, 9.509, 23.897], [5.845, 7.756, 23.527], [0.593, 4.252, 23.528], [4.367, 0.758, 22.141], [1.84, 7.758, 21.94], [0.592, 7.754, 23.527], [5.738, 4.618, 18.134], [8.272, 9.44, 20.316], [0.596, 0.753, 23.528], [8.508, 9.506, 22.425], [2.141, 9.965, 12.98], [2.198, 7.862, 14.578], [9.62, 0.754, 22.14], [9.485, 2.579, 18.425], [7.09, 7.754, 21.94], [0.444, 9.578, 20.09], [1.891, 9.505, 23.898], [2.661, 4.869, 14.446], [7.141, 6.009, 23.9], [8.27, 0.744, 18.424], [0.564, 5.97, 19.738], [7.101, 4.395, 19.773], [6.501, 6.038, 15.701], [2.924, 2.425, 20.316], [1.517, 7.78, 19.843], [1.727, 4.113, 19.816], [3.256, 6.009, 22.425], [5.842, 0.756, 23.528], [4.699, 9.506, 23.952], [7.138, 2.505, 23.897], [4.257, 9.438, 18.5], [6.763, 0.817, 19.778], [9.95, 6.004, 23.95], [1.84, 4.256, 21.942], [5.678, 6.067, 20.091], [8.506, 2.503, 22.426], [8.507, 6.004, 22.425], [4.697, 2.51, 23.953], [5.756, 9.466, 19.959], [0.422, 2.446, 19.938], [1.127, 5.961, 16.586], [9.617, 4.252, 22.141], [8.253, 2.602, 20.226], [3.257, 2.509, 22.425], [7.09, 0.756, 21.941], [3.232, 4.141, 18.348], [5.842, 4.258, 23.529], [10.077, 5.95, 17.889], [7.087, 4.258, 21.942], [8.205, 6.105, 20.316], [1.84, 0.759, 21.94], [9.618, 7.755, 22.138], [6.938, 7.752, 19.824], [5.517, 7.661, 18.145], [2.993, 7.639, 18.495], [4.941, 2.7, 17.76], [5.253, 0.688, 18.269], [4.368, 7.758, 22.139], [9.95, 9.504, 23.952], [1.662, 0.798, 19.902], [9.147, 6.573, 16.006], [2.314, 4.321, 16.448], [4.312, 3.645, 15.991], [4.155, 0.692, 15.116], [2.697, 0.486, 18.076], [5.846, 2.655, 19.632], [3.026, 9.561, 20.226], [5.851, 4.396, 13.416], [4.4, 6.655, 14.004], [3.078, 5.865, 20.235], [0.086, 2.158, 13.944], [6.97, 7.739, 16.59], [8.168, 7.992, 18.174], [2.539, 6.461, 13.432], [6.401, 0.734, 15.114], [4.363, 5.983, 18.669], [8.043, 1.489, 14.434], [5.063, 5.213, 15.03], [9.307, 5.908, 14.307], [0.282, 7.981, 18.141], [9.499, 2.475, 16.397], [3.66, 9.017, 16.381], [2.954, 9.886, 14.82], [0.596, 4.057, 18.032], [2.424, 7.449, 16.572], [3.834, 5.996, 16.678], [0.277, 0.732, 18.012], [1.383, 10.396, 15.745]]}, "structure_after_r2SCAN": {"cell_angstrom": [10.5, 10.5, 29.0], "elements": "Si Si O O O O Si Si O Si Si Si O O Si O O O O O Si Si Si O Si Si O O Si Si O Si O O O O O Si Si O O O O O O O O O O O Si O Si O O O Si O O O Si O O O O O O O O Si Si O O O O O O O O Hf Hf O Hf Hf O O Hf O O Hf Hf O O O Hf O O O O O O O Hf O O Hf Hf Hf Hf O O Hf Hf O O O Hf Hf O O O O O O Hf O O Hf Hf O O O O Hf O O Hf O O O Hf O Hf O O O O O O O O O Mg O Nb Nb Nb O Nb Nb O O O Nb O Mg O O O", "tags": "0101000101110111110101010110000011101111000110111011010110100001100110101222221122222221122112121212111111122221122122211121221212122111112211111111111111111111111111111", "positions_angstrom": [[0.085, 1.847, 6.118], [1.167, 8.283, 9.162], [5.733, 1.923, 8.781], [1.5, 4.995, 10.746], [9.48, 2.924, 5.487], [9.494, 8.159, 6.058], [8.336, 3.964, 6.114], [8.883, 8.618, 12.116], [6.788, 7.422, 5.828], [0.552, 2.344, 12.261], [6.715, 2.064, 10.082], [1.15, 9.974, 11.809], [6.843, 3.628, 5.539], [3.97, 4.516, 11.731], [4.924, 7.475, 10.999], [10.067, 3.548, 11.758], [5.842, 6.126, 11.114], [7.906, 9.833, 12.52], [8.656, 5.58, 6.009], [5.558, 0.061, 13.439], [0.212, 9.227, 6.409], [10.367, 4.643, 10.595], [4.4, 2.756, 8.386], [9.041, 4.325, 14.237], [8.275, 7.118, 6.49], [8.946, 7.06, 9.556], [1.559, 9.24, 10.403], [4.267, 8.167, 5.047], [3.259, 9.254, 5.797], [3.869, 7.798, 8.165], [1.657, 8.867, 5.686], [5.261, 3.991, 5.8], [6.663, 2.43, 16.349], [9.066, 5.666, 10.476], [8.519, 7.353, 13.076], [4.216, 2.88, 5.175], [3.412, 7.255, 11.598], [1.954, 1.144, 16.687], [5.608, 4.629, 11.736], [3.434, 3.295, 9.581], [1.594, 2.156, 5.569], [10.28, 0.24, 5.922], [2.362, 7.375, 8.593], [4.805, 7.903, 9.45], [10.438, 9.004, 12.372], [8.092, 7.309, 8.11], [8.289, 1.971, 9.603], [0.389, 0.9, 11.538], [6.34, 3.473, 10.836], [3.715, 9.208, 7.367], [9.333, 2.746, 14.629], [8.494, 8.237, 10.574], [5.203, 6.975, 5.726], [5.671, 8.736, 11.655], [8.313, 3.641, 7.694], [6.374, 0.803, 11.028], [6.361, 10.106, 12.108], [0.012, 2.103, 7.72], [10.541, 7.166, 9.382], [4.516, 6.73, 7.166], [3.172, 1.799, 5.846], [5.078, 5.465, 5.1], [3.427, 1.845, 7.457], [0.632, 6.273, 13.396], [10.316, 3.801, 9.262], [3.462, 0.288, 5.29], [4.916, 3.97, 7.412], [7.047, 10.058, 15.845], [2.082, 2.758, 11.892], [9.313, 2.744, 8.588], [2.726, 3.884, 10.923], [0.502, 9.185, 8.028], [2.259, 2.648, 16.305], [4.816, 4.583, 21.891], [2.339, 2.827, 23.648], [5.148, 6.332, 23.702], [10.398, 2.825, 23.703], [2.339, 6.33, 23.649], [8.958, 4.718, 18.076], [9.856, 9.845, 18.45], [3.705, 9.829, 22.175], [7.588, 9.831, 23.647], [6.293, 8.078, 23.277], [1.042, 4.575, 23.278], [4.816, 1.08, 21.892], [2.288, 8.08, 21.69], [1.041, 8.076, 23.277], [6.123, 4.943, 17.91], [8.713, 9.734, 20.089], [1.044, 1.076, 23.278], [8.956, 9.828, 22.175], [2.452, 10.202, 12.761], [2.509, 8.124, 14.35], [10.068, 1.077, 21.89], [9.856, 2.854, 18.166], [7.538, 8.076, 21.69], [0.878, 9.911, 19.852], [2.339, 9.828, 23.648], [2.833, 5.082, 14.281], [7.59, 6.331, 23.65], [8.644, 1.051, 18.231], [1.019, 6.236, 19.55], [7.517, 4.722, 19.528], [6.937, 6.419, 15.38], [3.37, 2.724, 20.033], [1.929, 8.088, 19.608], [2.101, 4.393, 19.585], [3.704, 6.332, 22.176], [6.291, 1.078, 23.278], [5.147, 9.828, 23.702], [7.586, 2.828, 23.647], [4.685, 9.752, 18.298], [7.157, 1.156, 19.568], [10.399, 6.326, 23.7], [2.288, 4.579, 21.692], [6.117, 6.398, 19.85], [8.955, 2.826, 22.176], [8.955, 6.327, 22.175], [5.145, 2.832, 23.704], [6.184, 9.781, 19.725], [0.849, 2.702, 19.663], [1.587, 6.306, 16.494], [10.066, 4.574, 21.892], [8.677, 2.921, 19.989], [3.705, 2.831, 22.175], [7.538, 1.078, 21.691], [3.605, 4.51, 18.155], [6.29, 4.58, 23.279], [10.478, 6.229, 17.722], [7.536, 4.58, 21.692], [8.664, 6.439, 20.036], [2.288, 1.081, 21.69], [10.066, 8.078, 21.888], [7.373, 8.077, 19.58], [5.894, 7.98, 17.923], [3.37, 8.013, 18.209], [5.242, 3.05, 17.644], [5.571, 1.05, 18.144], [4.817, 8.081, 21.889], [10.398, 9.826, 23.702], [2.094, 1.081, 19.65], [9.568, 6.791, 15.873], [2.659, 4.604, 16.251], [4.671, 3.974, 15.83], [4.452, 1.265, 15.145], [3.056, 0.643, 17.815], [6.257, 3.009, 19.45], [3.474, 9.863, 20.008], [6.06, 4.52, 13.283], [4.643, 6.808, 13.78], [3.517, 6.25, 19.992], [0.173, 2.24, 13.827], [7.262, 8.121, 16.367], [8.506, 8.389, 17.895], [2.682, 6.668, 13.289], [6.54, 1.097, 15.077], [4.765, 6.323, 18.442], [8.057, 1.825, 14.15], [5.442, 5.532, 14.861], [9.473, 6.147, 14.18], [0.608, 8.24, 18.009], [9.639, 2.684, 16.181], [4.197, 9.299, 15.978], [3.587, 10.256, 14.484], [0.955, 4.337, 17.794], [2.874, 7.785, 16.289], [4.263, 6.329, 16.45], [0.643, 0.972, 17.677], [1.937, 10.68, 15.403]]}, "run_times": ["melt and quench of 2 cells with the learned potential PET-MAD, 64 runs (169 atoms): 3,470 to 7,090 s each on 4 vCPUs (AMD EPYC, Intel Xeon).", "r²SCAN relaxation, 128 runs (169 atoms): 114 to 1,054 s each on 16 vCPUs (AMD EPYC, Intel Xeon).", "HSE06 single point, 4 runs (169 atoms): 475 to 845 s each on 16 vCPUs (AMD EPYC, Intel Xeon)."]}